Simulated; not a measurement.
{"formula": "K3Na2SnAs3", "space_group": "Cmce", "property": "band gap under pressure", "method": {"name": "r²SCAN+rVV10, from cells of slightly less and more volume with the shape and atoms relaxed, at 0 K", "program": "dft", "known_error": "In our tests of r²SCAN on nine mostly stiff crystals without moments, the gap's dE/d ln V was on average 1.0 eV from the measured one and its dE/dP 7 meV per GPa, though a soft crystal's error per GPa can be many times that."}, "notes": ["The slopes leave out spin–orbit coupling, which can change them."], "caution": "The crystal's structure or ground state is in some doubt; see the notes after the results.", "structure": {"cell": {"a": 20.29, "b": 6.748, "c": 15.292}, "sites": [["K", "8f", 0, 0.2362, 0.1781], ["K", "16g", 0.167, 0.2305, 0.8251], ["Na", "8d", 0.0814, 0, 0], ["Na", "8d", 0.2451, 0, 0], ["Sn", "8d", 0.4109, 0, 0], ["As", "8f", 0, 0.2069, 0.4045], ["As", "16g", 0.1594, 0.2237, 0.6062]], "relaxed_in": "r²SCAN+rVV10", "starting_structure": "a measured one from the Crystallography Open Database"}, "values": {"gap_slope_with_pressure_meV_per_GPa": 120, "gap_slope_with_log_volume_eV": -2.81, "least_direct_gap_slope_with_log_volume_eV": -2.38, "hydrostatic_bulk_modulus_GPa": 23.4}, "ground_state": {"method": "r²SCAN+rVV10", "program": "dft", "energy_above_hull_meV_per_atom": 0, "band_gap_eV": 1.08, "band_gap_with_spin_orbit_eV": 1.04, "magnetic_order": "none"}, "notes_on_the_results": {"notes": ["With 2% less and more volume (steps of 0.02 in ln V), and the shape and atoms relaxed, the pressure changes by +0.49 and −0.44 GPa, which is a bulk modulus of 23.4 GPa. Each 1% of volume changes a by 0.34%, b by 0.36% and c by 0.30%.", "The r²SCAN+rVV10 gap changes by +52 meV when squeezed and by −60 meV when stretched, so dE/d ln V is −2.81 eV and dE/dP is 120.2 meV per GPa.", "The least direct gap changes by +48 meV when squeezed and by −47 meV when stretched, so its dE/d ln V is −2.38 eV and its dE/dP is 101.5 meV per GPa.", "The remaining notes are on the crystal's structure and ground state.", "At its size, the gap in r²SCAN+rVV10 is typically 20 to 40% too narrow, by our tests, and can be under half the real one."]}, "run_times": {"this_property": ["r²SCAN+rVV10 relaxation in a fixed cell, 6 runs (36 atoms, 48 k-points): from 45 s (1 step) to 1.9 min (4 steps) on 16 vCPUs (Intel Xeon), summing to 7.8 min.", "r²SCAN+rVV10 single point with band energies, 3 runs (36 atoms, 12 k-points, bands at 16 k-points): 19 to 28 s each on 16 vCPUs (Intel Xeon), summing to 72 s.", "Together these used 2.4 vCPU-hours."]}}